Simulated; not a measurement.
{"formula": "Ca3BiSb", "space_group": "Pmmn", "property": "Seebeck coefficient against doping and temperature", "of": {"carriers": "holes"}, "method": {"name": "Boltzmann equation at a constant relaxation time, on HSE06's bands with spin–orbit coupling, as our own script fitted them to its levels and r²SCAN's", "program": "The DFT code and BoltzTraP2 26.3.1", "known_error": "In our tests on 16 doped crystals with gaps under 1 eV in r²SCAN, it missed 66 measured coefficients by 20 μV/K in the median, and nine in ten by under 70."}, "notes": ["BoltzTraP2 interpolated the bands from 265 k-points that symmetry leaves distinct, and misses further points near the edges by about 2 meV.", "Each mass is that of one parabolic band with as many holes and the same conductivity or Seebeck coefficient. Those are of the holes alone, and count the undoped crystal's own among them.", "The values without an axis are for grains of all orientations side by side.", "While one sign of carrier conducts, the coefficient depends on how the relaxation time changes with energy, and not on its length. The second set of values has scattering in proportion to the density of states, which in doped crystals missed measurements by more, nearly always falling short, and sometimes had the wrong sign.", "The highest power factor is sought among the dopings of 10¹⁷ to 10²¹ per cm³ that give the coefficient the carriers' own sign, and leave the Fermi level within 0.5 eV of the gap.", "Doping only moves the Fermi level in the static crystal's bands, which is crude at 10²¹ per cm³. Phonon drag and polarons are left out, and whether the crystal can be so doped or so heated isn't calculated.", "The remaining notes are on the crystal's structure and ground state.", "Without spin–orbit coupling, the gap in r²SCAN+rVV10 of a compound of Pb, Bi or Po can be far wider than the real one, as it is in PbTe and Bi₂Te₃.", "With spin–orbit coupling a gap in r²SCAN+rVV10 is usually too narrow, so it needn't be nearer the real one than the gap without."], "caution": "Some of these results are doubtful; see the notes after them.", "values": {"net_doping_per_cm3": [1e+18, 1e+19, 1e+20, 1e+21], "seebeck_coefficient_microvolt_per_K": {"300 K": [368, 184, 66, 11], "600 K": [476, 284, 125, 36], "900 K": [306, 347, 175, 63]}, "seebeck_coefficient_with_scattering_by_density_of_states_microvolt_per_K": {"300 K": [298, 120, 14, -23], "600 K": [396, 204, 47, -34], "900 K": [401, 264, 87, -29]}, "seebeck_coefficient_by_axis_microvolt_per_K": {"a": {"300 K": [362, 180, 77, 32], "600 K": [487, 298, 151, 87], "900 K": [123, 378, 222, 130]}, "b": {"300 K": [368, 184, 63, 9], "600 K": [474, 281, 120, 24], "900 K": [500, 345, 167, 41]}, "c": {"300 K": [371, 188, 72, -23], "600 K": [479, 288, 124, 0], "900 K": [-54, 329, 164, 32]}}, "conductivity_over_relaxation_time_1e18_per_ohm_m_s": {"300 K": [0.089, 0.84, 5.8, 20], "600 K": [0.067, 0.64, 5.0, 19], "900 K": [0.079, 0.49, 4.1, 18]}, "conductivity_over_relaxation_time_by_axis_1e18_per_ohm_m_s": {"a": {"300 K": [0.033, 0.3, 2.1, 13], "600 K": [0.025, 0.24, 2.0, 14], "900 K": [0.04, 0.2, 1.8, 14]}, "b": {"300 K": [0.19, 1.8, 12, 40], "600 K": [0.14, 1.4, 11, 37], "900 K": [0.14, 1.0, 8.4, 34]}, "c": {"300 K": [0.041, 0.38, 2.8, 6.3], "600 K": [0.032, 0.31, 2.4, 6.6], "900 K": [0.056, 0.23, 1.9, 6.5]}}, "undoped_seebeck_coefficient_microvolt_per_K": {"600 K": 116, "900 K": 3}, "undoped_seebeck_coefficient_with_scattering_by_density_of_states_microvolt_per_K": {"600 K": 603, "900 K": 366}, "undoped_seebeck_coefficient_by_axis_microvolt_per_K": {"a": {"600 K": -292, "900 K": -271}, "b": {"600 K": 721, "900 K": 512}, "c": {"600 K": -471, "900 K": -409}}, "undoped_conductivity_over_relaxation_time_1e18_per_ohm_m_s": {"600 K": 0.0025, "900 K": 0.059}, "undoped_conductivity_over_relaxation_time_by_axis_1e18_per_ohm_m_s": {"a": {"600 K": 0.0015, "900 K": 0.039}, "b": {"600 K": 0.0034, "900 K": 0.073}, "c": {"600 K": 0.0025, "900 K": 0.064}}, "undoped_carriers_of_each_sign_per_cm3": {"600 K": 2.3e+16, "900 K": 6.6e+17}, "fermi_level_below_the_valence_band_top_eV": {"300 K": [-0.04, 0.03, 0.15, 0.42], "600 K": [-0.16, -0.03, 0.13, 0.41], "900 K": [-0.28, -0.12, 0.08, 0.38]}, "conductivity_mass_in_electron_masses": {"300 K": [0.32, 0.34, 0.49, 1.4], "600 K": [0.42, 0.44, 0.56, 1.5], "900 K": [0.57, 0.58, 0.7, 1.5]}, "seebeck_mass_in_electron_masses": {"300 K": [0.38, 0.39, 0.49, 0.36], "600 K": [0.44, 0.45, 0.51, 0.61], "900 K": [0.51, 0.51, 0.55, 0.72]}, "highest_power_factor_over_relaxation_time_1e10_W_per_m_K2_s": {"300 K": 3.0, "600 K": 7.9, "900 K": 12}, "doping_at_that_power_factor_per_cm3": {"300 K": 2e+19, "600 K": 7e+19, "900 K": 1e+20}, "seebeck_coefficient_at_that_power_factor_microvolt_per_K": {"300 K": 139, "600 K": 144, "900 K": 158}, "gap_of_these_bands_eV": 0.82}, "structure": {"origin_choice": 2, "cell": {"a": 4.706, "b": 7.545, "c": 9.397}, "sites": [["Ca", "2a", 0.25, 0.25, 0.0648], ["Ca", "4e", 0.25, 0.0154, 0.6735], ["Bi", "2b", 0.25, 0.75, 0.1477], ["Sb", "2a", 0.25, 0.25, 0.3949]], "relaxed_in": "r²SCAN+rVV10", "starting_structure": "a calculated one from the Alexandria database"}, "ground_state": {"method": "r²SCAN+rVV10", "program": "dft", "energy_above_hull_meV_per_atom": 23, "magnetic_order": "none"}, "notes_on_the_results": {"notes": ["The bands are r²SCAN's, corrected by a fit to HSE06's own levels at 50 k-points. Near the edges the fit misses a point that is left out of it by about 6 meV, on average.", "The bands have a gap of 0.82 eV, against a gap of 0.69 eV in r²SCAN with spin–orbit coupling. HSE06 was made self-consistent on a thin k-mesh, which can widen a narrow gap by about 0.05 eV.", "Within 0.3 eV of their top, the valence bands have maxima at Γ (one valley). Near the conduction band's bottom the fit misses one of HSE06's own levels by 36 meV.", "The undoped crystal's own electrons and holes change the coefficient by 10 μV/K or more up to 10¹⁸ per cm³ at 900 K, and the second set's often at heavier doping and lower temperature too. Those values hang on the gap, and on giving electrons and holes the same relaxation time.", "The undoped values hang on the gap, and the coefficient above all on the assumption that electrons and holes have the same relaxation time. At 600 K they hold only for a perfect crystal, since a real one's defects can outnumber so few carriers. At 300 K the gap is too wide for the sums to give them."]}, "run_times": {"this_property": ["r²SCAN single point, 2 runs (10 atoms): 7 s (45 k-points) and 16 s (108 k-points) on 4 vCPUs (AMD EPYC).", "r²SCAN single point with band energies (10 atoms, 72 k-points, bands at 88 k-points): 11 s on 16 vCPUs (AMD EPYC).", "r²SCAN single point with band energies, 2 runs (10 atoms, 72 k-points): 15 s (bands at 10 k-points) and 16 s (bands at 11 k-points) on 4 vCPUs (AMD EPYC).", "r²SCAN+SOC single point with band energies, 7 runs (10 atoms, 60 k-points): from 13 s (bands at 8 k-points) to 50 s (bands at 115 k-points) on 16 vCPUs (AMD EPYC), summing to 3.3 min.", "Gaussian-process model of a hybrid's correction to the bands, 4 runs: 1 to 2 s each on 4 vCPUs (AMD EPYC), summing to 7 s.", "HSE06+SOC single point with band energies, 3 runs (10 atoms, 18 k-points, light settings): from 98 s (bands at 12 k-points) to 2.4 min (bands at 18 k-points) on 16 vCPUs (AMD EPYC), summing to 6.1 min.", "BoltzTraP2, band interpolation and Boltzmann transport (10 atoms, 10 bands, 265 irreducible k-points): 8 s on 4 vCPUs (AMD EPYC).", "BoltzTraP2, band interpolation and search for valleys (10 atoms, 10 bands, 265 irreducible k-points): 5 s on 4 vCPUs (AMD EPYC).", "Together these used 2.6 vCPU-hours."]}}